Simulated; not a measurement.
{"formula": "CsRbS", "space_group": "P4/nmm", "property": "effective masses", "method": {"name": "r²SCAN+rVV10 without spin–orbit coupling or phonons, as the bare bands' conductivity masses, averaged over each edge's carriers at 300 K", "program": "The DFT code and BoltzTraP2 26.3.1", "known_error": "We have no test on bands as narrow as its holes', whose masses depend strongly on the functional, and whose real carriers often hop as small polarons, while in our tests the electrons' masses of 12 semiconductors were 8% off HSE06's."}, "notes": ["A carrier's mass is the harmonic mean over directions.", "The distance to the next band is the least at one k-point, among the states within 0.1 eV of the edge.", "Spin–orbit coupling splits a degenerate valence top, and can make the holes' density-of-states mass lighter.", "The remaining notes are on the crystal's structure and ground state.", "The gap in r²SCAN+rVV10 is typically 20 to 30% too narrow, by our tests."], "caution": "The crystal's structure or ground state is in some doubt; see the notes after the results.", "values": {"electron_mass_mₑ": 0.37, "electron_masses_by_direction_mₑ": {"in the ab plane": 0.36, "along c": 0.38}, "electron_density_of_states_mass_mₑ": 0.36, "effective_density_of_conduction_states_at_300_K_per_cm3": 5.5e+18, "conduction_bottom_at": "Γ", "distance_to_the_next_conduction_band_eV": 0.58, "hole_mass_mₑ": 3.4, "hole_masses_by_direction_mₑ": {"in the ab plane": 3.9, "along c": 2.8}, "hole_density_of_states_mass_mₑ": 8.4, "effective_density_of_valence_states_at_300_K_per_cm3": 6.1e+20, "valence_top_at": "M", "distance_to_the_next_valence_band_eV": 0.0}, "structure": {"origin_choice": 2, "cell": {"a": 5.582, "c": 7.879}, "sites": [["Cs", "2a", 0.75, 0.25, 0], ["Rb", "2b", 0.75, 0.25, 0.5], ["S", "2c", 0.25, 0.25, 0.2642]], "relaxed_in": "r²SCAN+rVV10", "starting_structure": "a calculated one from the Open Quantum Materials Database"}, "ground_state": {"method": "r²SCAN+rVV10", "program": "dft", "energy_above_hull_meV_per_atom": 31, "magnetic_order": "none"}, "notes_on_the_results": {"notes": ["Two bands meet at the valence top, to within 5 meV.", "The remaining notes are on the crystal's structure and ground state.", "The crystal lies 31 meV per atom above another structure of this formula, one built by analogy with a form of CsTlS, in space group Pnma."]}, "run_times": {"this_property": ["r²SCAN+rVV10 single point with band energies, 2 runs (6 atoms, 36 k-points): 11 s (bands at 40 k-points) and 16 s (bands at 32 k-points) on 4 vCPUs (Intel Xeon).", "r²SCAN+rVV10 single point with band energies, 4 runs (6 atoms, 36 k-points): from 6 s (bands at 175 k-points) to 13 s (bands at 249 k-points) on 16 vCPUs (Intel Xeon), summing to 35 s.", "BoltzTraP2, band interpolation and Boltzmann transport (6 atoms, 7 bands, 464 irreducible k-points): 10 s on 4 vCPUs (Intel Xeon).", "Together these used 12 vCPU-minutes."]}}